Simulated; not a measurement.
{"material": "amorphous Ca₀.₇La₀.₃O₁.₁₅ on GaN", "family": "amorphous insulators on GaN and silicon carbide", "design": {"channel": "GaN", "host": "Ca", "guest": "La", "share": 0.3, "nitrogen": 0}, "what": "one periodic stack of amorphous Ca₀.₇La₀.₃O₁.₁₅ and GaN(0001), with two interfaces", "formula": "Ca37Ga120La16H18N120O70", "method": "Quenched from the melt with the learned potential PET-MAD, and partly relaxed in r²SCAN with the channel's inner planes held. The barriers use this stack's line-up, HSE06 edges for the channel, and dielectric-dependent PBE0 edges for the vibrating glass. The channel is two mirrored halves, whose backs are capped with hydrogen and face each other across a gap.", "check_against_measurements": {"summary": "Barriers for holes were compared with 18 photoemission values from three groups, mostly of simple oxides on GaN. A change of insulator within one group's values was 0.63 eV off, against 1.03 eV for predicting no change, but among the metal oxides alone it was hardly better than predicting no change. Barriers for electrons failed the same check (1.6 eV off, no better than no change), and oxynitrides, the interface's own dipole and the other properties are unchecked.", "properties": {"barrier for holes": {"bar": "missed, with an error in a change of 0.63 eV, where 0.5 was allowed and predicting no change gives 1.03", "least_change_taken_as_resolved": "0.65 eV"}}, "failed": {"barrier for electrons": "an error in a change of 1.63 eV, against a bar of 0.50 and 1.60 for predicting no change"}}, "known_limit": "Against 12 measured cases on GaN and SiC, ten of this method's conduction edges were within about 0.8 eV, as often high as low. MgO's was about 3 eV too low, and that of an oxide of Al and Ti 1.5 eV too high. So a change in the barrier for electrons between insulators was no better than predicting none.", "caveats": ["By our own rule, a cell is partly crystallised if its cations' strongest Bragg peak is over half a perfect crystal's. Glassy ones have 0.15 to 0.4 of it, and some lie between.", "The hybrid's gaps of these glasses can miss those of real films by about 2 eV either way. Silica's is 9.9 eV against a measured 8.9 (Afanas'ev and Stesmans, 2000), and MgO's barriers on GaN are 2.3 eV for holes and 0.1 for electrons, against a measured 1.2 and 2.8 (Supardan and colleagues, 2019)."], "quench_ps": 13.8, "partly_crystallised": false, "strongest_bragg_peak_of_the_cations": 0.425, "barriers_ev": {"electrons": 0.65, "holes": 0.939}, "r2scan_gap_at_one_k_point_ev": 2.374, "largest_force_left_ev_angstrom": 0.188, "structure_from_learned_potential": {"lattice_angstrom": [[9.567, 5.524, 0.0], [-9.567, 5.524, 0.0], [0.0, 0.0, 55.0]], "sites_fractional": [["Ga", 0.0007, 0.4969, 0.5123], ["Ga", 0.1798, 0.8519, 0.5106], ["Ga", 0.9956, 0.9939, 0.5117], ["Ga", 0.1603, 0.3185, 0.5125], ["Ga", 0.3224, 0.656, 0.5119], ["Ga", 0.3406, 0.1761, 0.5102], ["Ga", 0.5084, 0.5143, 0.512], ["Ga", 0.6677, 0.8295, 0.5038], ["Ga", 0.5119, 0.9933, 0.5107], ["Ga", 0.6626, 0.3327, 0.5114], ["Ga", 0.8514, 0.6648, 0.512], ["Ga", 0.8353, 0.1717, 0.5025], ["N", 0.1648, 0.671, 0.4999], ["N", 0.3513, 0.0102, 0.4986], ["N", 0.1636, 0.1574, 0.4986], ["N", 0.3287, 0.4926, 0.5003], ["N", 0.4952, 0.82, 0.498], ["N", 0.505, 0.3456, 0.4985], ["N", 0.6825, 0.6702, 0.4984], ["N", 0.8328, 0.0013, 0.4979], ["N", 0.6667, 0.1677, 0.4978], ["N", 0.8342, 0.4929, 0.499], ["N", 0.0061, 0.8357, 0.4986], ["N", 0.0052, 0.3351, 0.4978], ["Ga", 0.1661, 0.6676, 0.4639], ["Ga", 0.3351, 0.0015, 0.4633], ["Ga", 0.1667, 0.1657, 0.4634], ["Ga", 0.3328, 0.4987, 0.4641], ["Ga", 0.4972, 0.8314, 0.4623], ["Ga", 0.5005, 0.3351, 0.4634], ["Ga", 0.6685, 0.6639, 0.4626], ["Ga", 0.8354, 1.0, 0.4614], ["Ga", 0.664, 0.1672, 0.4621], ["Ga", 0.8335, 0.4988, 0.4636], ["Ga", 0.0007, 0.8332, 0.4634], ["Ga", 0.0041, 0.3371, 0.4622], ["N", 0.0, 0.5, 0.4513], ["N", 0.1667, 0.8333, 0.4513], ["N", 0.0, 0.0, 0.4513], ["N", 0.1667, 0.3333, 0.4513], ["N", 0.3333, 0.6667, 0.4513], ["N", 0.3333, 0.1667, 0.4513], ["N", 0.5, 0.5, 0.4513], ["N", 0.6667, 0.8333, 0.4513], ["N", 0.5, 0.0, 0.4513], ["N", 0.6667, 0.3333, 0.4513], ["N", 0.8333, 0.6667, 0.4513], ["N", 0.8333, 0.1667, 0.4513], ["Ga", 0.0, 0.5, 0.4157], ["Ga", 0.1667, 0.8333, 0.4157], ["Ga", 0.0, 0.0, 0.4157], ["Ga", 0.1667, 0.3333, 0.4157], ["Ga", 0.3333, 0.6667, 0.4157], ["Ga", 0.3333, 0.1667, 0.4157], ["Ga", 0.5, 0.5, 0.4157], ["Ga", 0.6667, 0.8333, 0.4157], ["Ga", 0.5, 0.0, 0.4157], ["Ga", 0.6667, 0.3333, 0.4157], ["Ga", 0.8333, 0.6667, 0.4157], ["Ga", 0.8333, 0.1667, 0.4157], ["N", 0.1667, 0.6667, 0.4041], ["N", 0.3333, 1.0, 0.4041], ["N", 0.1667, 0.1667, 0.4041], ["N", 0.3333, 0.5, 0.4041], ["N", 0.5, 0.8333, 0.4041], ["N", 0.5, 0.3333, 0.4041], ["N", 0.6667, 0.6667, 0.4041], ["N", 0.8333, 1.0, 0.4041], ["N", 0.6667, 0.1667, 0.4041], ["N", 0.8333, 0.5, 0.4041], ["N", 0.0, 0.8333, 0.4041], ["N", 1.0, 0.3333, 0.4041], ["Ga", 0.1667, 0.6667, 0.3685], ["Ga", 0.3333, 1.0, 0.3685], ["Ga", 0.1667, 0.1667, 0.3685], ["Ga", 0.3333, 0.5, 0.3685], ["Ga", 0.5, 0.8333, 0.3685], ["Ga", 0.5, 0.3333, 0.3685], ["Ga", 0.6667, 0.6667, 0.3685], ["Ga", 0.8333, 1.0, 0.3685], ["Ga", 0.6667, 0.1667, 0.3685], ["Ga", 0.8333, 0.5, 0.3685], ["Ga", 0.0, 0.8333, 0.3685], ["Ga", 1.0, 0.3333, 0.3685], ["N", 0.0, 0.5, 0.3568], ["N", 0.1667, 0.8333, 0.3568], ["N", 0.0, 0.0, 0.3568], ["N", 0.1667, 0.3333, 0.3568], ["N", 0.3333, 0.6667, 0.3568], ["N", 0.3333, 0.1667, 0.3568], ["N", 0.5, 0.5, 0.3568], ["N", 0.6667, 0.8333, 0.3568], ["N", 0.5, 0.0, 0.3568], ["N", 0.6667, 0.3333, 0.3568], ["N", 0.8333, 0.6667, 0.3568], ["N", 0.8333, 0.1667, 0.3568], ["Ga", 0.0, 0.5, 0.3213], ["Ga", 0.1667, 0.8333, 0.3213], ["Ga", 0.0, 0.0, 0.3213], ["Ga", 0.1667, 0.3333, 0.3213], ["Ga", 0.3333, 0.6667, 0.3213], ["Ga", 0.3333, 0.1667, 0.3213], ["Ga", 0.5, 0.5, 0.3213], ["Ga", 0.6667, 0.8333, 0.3213], ["Ga", 0.5, 0.0, 0.3213], ["Ga", 0.6667, 0.3333, 0.3213], ["Ga", 0.8333, 0.6667, 0.3213], ["Ga", 0.8333, 0.1667, 0.3213], ["N", 0.1667, 0.6667, 0.3096], ["N", 0.3333, 1.0, 0.3096], ["N", 0.1667, 0.1667, 0.3096], ["N", 0.3333, 0.5, 0.3096], ["N", 0.5, 0.8333, 0.3096], ["N", 0.5, 0.3333, 0.3096], ["N", 0.6667, 0.6667, 0.3096], ["N", 0.8333, 1.0, 0.3096], ["N", 0.6667, 0.1667, 0.3096], ["N", 0.8333, 0.5, 0.3096], ["N", 0.0, 0.8333, 0.3096], ["N", 1.0, 0.3333, 0.3096], ["H", 0.3333, 1.0, 0.2911], ["H", 0.1667, 0.1667, 0.2911], ["H", 0.3333, 0.5, 0.2911], ["H", 0.5, 0.8333, 0.2911], ["H", 0.6667, 0.6667, 0.2911], ["H", 0.6667, 0.1667, 0.2911], ["H", 0.8333, 0.5, 0.2911], ["H", 0.0, 0.8333, 0.2911], ["H", 1.0, 0.3333, 0.2911], ["Ga", 0.0062, 0.5198, 0.9981], ["Ga", 0.168, 0.8343, 0.0059], ["Ga", 0.0098, 0.9952, 0.9987], ["Ga", 0.1474, 0.3243, 0.9996], ["Ga", 0.3397, 0.6609, 0.9984], ["Ga", 0.3384, 0.1802, 0.9974], ["Ga", 0.5013, 0.5035, 0.9996], ["Ga", 0.6717, 0.8503, 0.9983], ["Ga", 0.4827, 0.9881, 0.9978], ["Ga", 0.6766, 0.3265, 0.9993], ["Ga", 0.8191, 0.6565, 0.0006], ["Ga", 0.8327, 0.1672, 0.0053], ["N", 0.1775, 0.6715, 0.012], ["N", 0.3296, 0.0082, 0.0116], ["N", 0.1667, 0.1671, 0.0109], ["N", 0.3246, 0.4886, 0.0111], ["N", 0.4983, 0.8326, 0.0111], ["N", 0.5109, 0.3377, 0.0106], ["N", 0.6633, 0.6768, 0.0115], ["N", 0.8458, 0.0053, 0.0115], ["N", 0.6572, 0.1523, 0.0116], ["N", 0.8338, 0.4983, 0.0119], ["N", 0.9945, 0.8238, 0.0118], ["N", 0.9929, 0.3429, 0.012], ["Ga", 0.1684, 0.6655, 0.0477], ["Ga", 0.3352, 0.0034, 0.0475], ["Ga", 0.1673, 0.1668, 0.0465], ["Ga", 0.3325, 0.4986, 0.0466], ["Ga", 0.4997, 0.833, 0.0465], ["Ga", 0.5015, 0.3341, 0.0464], ["Ga", 0.6655, 0.668, 0.0469], ["Ga", 0.8345, 0.9987, 0.0475], ["Ga", 0.6639, 0.165, 0.0476], ["Ga", 0.8336, 0.4995, 0.0471], ["Ga", 0.9978, 0.8321, 0.0478], ["Ga", 0.001, 0.3363, 0.0477], ["N", 0.0, 0.5, 0.0589], ["N", 0.1667, 0.8333, 0.0589], ["N", 0.0, 0.0, 0.0589], ["N", 0.1667, 0.3333, 0.0589], ["N", 0.3333, 0.6667, 0.0589], ["N", 0.3333, 0.1667, 0.0589], ["N", 0.5, 0.5, 0.0589], ["N", 0.6667, 0.8333, 0.0589], ["N", 0.5, 0.0, 0.0589], ["N", 0.6667, 0.3333, 0.0589], ["N", 0.8333, 0.6667, 0.0589], ["N", 0.8333, 0.1667, 0.0589], ["Ga", 0.0, 0.5, 0.0944], ["Ga", 0.1667, 0.8333, 0.0944], ["Ga", 0.0, 0.0, 0.0944], ["Ga", 0.1667, 0.3333, 0.0944], ["Ga", 0.3333, 0.6667, 0.0944], ["Ga", 0.3333, 0.1667, 0.0944], ["Ga", 0.5, 0.5, 0.0944], ["Ga", 0.6667, 0.8333, 0.0944], ["Ga", 0.5, 0.0, 0.0944], ["Ga", 0.6667, 0.3333, 0.0944], ["Ga", 0.8333, 0.6667, 0.0944], ["Ga", 0.8333, 0.1667, 0.0944], ["N", 0.1667, 0.6667, 0.1061], ["N", 0.3333, 1.0, 0.1061], ["N", 0.1667, 0.1667, 0.1061], ["N", 0.3333, 0.5, 0.1061], ["N", 0.5, 0.8333, 0.1061], ["N", 0.5, 0.3333, 0.1061], ["N", 0.6667, 0.6667, 0.1061], ["N", 0.8333, 1.0, 0.1061], ["N", 0.6667, 0.1667, 0.1061], ["N", 0.8333, 0.5, 0.1061], ["N", 0.0, 0.8333, 0.1061], ["N", 1.0, 0.3333, 0.1061], ["Ga", 0.1667, 0.6667, 0.1417], ["Ga", 0.3333, 1.0, 0.1417], ["Ga", 0.1667, 0.1667, 0.1417], ["Ga", 0.3333, 0.5, 0.1417], ["Ga", 0.5, 0.8333, 0.1417], ["Ga", 0.5, 0.3333, 0.1417], ["Ga", 0.6667, 0.6667, 0.1417], ["Ga", 0.8333, 1.0, 0.1417], ["Ga", 0.6667, 0.1667, 0.1417], ["Ga", 0.8333, 0.5, 0.1417], ["Ga", 0.0, 0.8333, 0.1417], ["Ga", 1.0, 0.3333, 0.1417], ["N", 0.0, 0.5, 0.1533], ["N", 0.1667, 0.8333, 0.1533], ["N", 0.0, 0.0, 0.1533], ["N", 0.1667, 0.3333, 0.1533], ["N", 0.3333, 0.6667, 0.1533], ["N", 0.3333, 0.1667, 0.1533], ["N", 0.5, 0.5, 0.1533], ["N", 0.6667, 0.8333, 0.1533], ["N", 0.5, 0.0, 0.1533], ["N", 0.6667, 0.3333, 0.1533], ["N", 0.8333, 0.6667, 0.1533], ["N", 0.8333, 0.1667, 0.1533], ["Ga", 0.0, 0.5, 0.1889], ["Ga", 0.1667, 0.8333, 0.1889], ["Ga", 0.0, 0.0, 0.1889], ["Ga", 0.1667, 0.3333, 0.1889], ["Ga", 0.3333, 0.6667, 0.1889], ["Ga", 0.3333, 0.1667, 0.1889], ["Ga", 0.5, 0.5, 0.1889], ["Ga", 0.6667, 0.8333, 0.1889], ["Ga", 0.5, 0.0, 0.1889], ["Ga", 0.6667, 0.3333, 0.1889], ["Ga", 0.8333, 0.6667, 0.1889], ["Ga", 0.8333, 0.1667, 0.1889], ["N", 0.1667, 0.6667, 0.2005], ["N", 0.3333, 1.0, 0.2005], ["N", 0.1667, 0.1667, 0.2005], ["N", 0.3333, 0.5, 0.2005], ["N", 0.5, 0.8333, 0.2005], ["N", 0.5, 0.3333, 0.2005], ["N", 0.6667, 0.6667, 0.2005], ["N", 0.8333, 1.0, 0.2005], ["N", 0.6667, 0.1667, 0.2005], ["N", 0.8333, 0.5, 0.2005], ["N", 0.0, 0.8333, 0.2005], ["N", 1.0, 0.3333, 0.2005], ["H", 0.3333, 1.0, 0.2191], ["H", 0.1667, 0.1667, 0.2191], ["H", 0.3333, 0.5, 0.2191], ["H", 0.5, 0.8333, 0.2191], ["H", 0.6667, 0.6667, 0.2191], ["H", 0.6667, 0.1667, 0.2191], ["H", 0.8333, 0.5, 0.2191], ["H", 0.0, 0.8333, 0.2191], ["H", 1.0, 0.3333, 0.2191], ["O", 0.2998, 0.6507, 0.5453], ["Ca", 0.8194, 0.4179, 0.567], ["O", 0.8305, 0.1667, 0.922], ["O", 0.8193, 0.5034, 0.9197], ["O", 0.8228, 0.0395, 0.6404], ["O", 0.4985, 0.1824, 0.9159], ["O", 0.739, 0.6434, 0.8146], ["O", 0.0102, 0.4722, 0.5451], ["La", 0.9423, 0.6322, 0.622], ["O", 0.9282, 0.7097, 0.8743], ["O", 0.3768, 0.8399, 0.5921], ["O", 0.4966, 0.503, 0.9164], ["O", 0.9337, 0.9339, 0.7536], ["Ca", 0.5848, 0.7241, 0.9441], ["La", 0.1854, 0.6615, 0.8301], ["Ca", 0.4122, 0.1159, 0.716], ["O", 0.3736, 0.9859, 0.6841], ["Ca", 0.824, 0.7559, 0.5682], ["Ca", 0.016, 0.7847, 0.7319], ["O", 0.0698, 0.5229, 0.5984], ["O", 0.418, 0.956, 0.9662], ["La", 0.7214, 0.9519, 0.8896], ["O", 0.6545, 0.2638, 0.6937], ["O", 0.9001, 0.651, 0.5437], ["Ca", 0.2829, 0.9581, 0.6163], ["Ca", 0.3707, 0.1724, 0.6632], ["Ca", 0.4558, 0.0867, 0.5594], ["O", 0.0699, 0.2889, 0.9678], ["O", 0.6358, 0.3071, 0.5443], ["O", 0.1511, 0.1879, 0.922], ["O", 0.0024, 0.6178, 0.7038], ["Ca", 0.5799, 0.5799, 0.6201], ["Ca", 0.8454, 0.2334, 0.8466], ["La", 0.9249, 0.8101, 0.7921], ["O", 0.646, 0.094, 0.8709], ["Ca", 0.1558, 0.0812, 0.5624], ["La", 0.6015, 0.0556, 0.6729], ["O", 0.0584, 0.1896, 0.5951], ["Ca", 0.8759, 0.1041, 0.5643], ["O", 0.7335, 0.8893, 0.5843], ["Ca", 0.7085, 0.2961, 0.8925], ["O", 0.9411, 0.9585, 0.5438], ["Ca", 0.2999, 0.6595, 0.6191], ["O", 0.3563, 0.6244, 0.8352], ["Ca", 0.8263, 0.5558, 0.8422], ["O", 0.276, 0.196, 0.6989], ["O", 0.9821, 0.9221, 0.7007], ["Ca", 0.9278, 0.3809, 0.9465], ["Ca", 0.4057, 0.9732, 0.888], ["O", 0.3565, 0.2245, 0.9648], ["Ca", 0.0602, 0.1092, 0.6772], ["O", 0.2374, 0.7296, 0.87], ["Ca", 0.7148, 0.8228, 0.6608], ["La", 0.1353, 0.7081, 0.564], ["O", 0.7759, 0.6165, 0.9684], ["Ca", 0.7061, 0.4545, 0.6661], ["La", 0.9014, 0.3711, 0.7127], ["O", 0.3514, 0.2098, 0.5426], ["O", 0.7848, 0.6716, 0.6461], ["O", 0.7103, 0.5154, 0.5921], ["Ca", 0.4115, 0.2973, 0.8852], ["La", 0.5985, 0.3969, 0.9455], ["O", 0.3856, 0.1742, 0.5926], ["O", 0.9328, 0.3895, 0.876], ["Ca", 0.2795, 0.7519, 0.9448], ["Ca", 0.9689, 0.9913, 0.6168], ["O", 0.5347, 0.7567, 0.634], ["Ca", 0.509, 0.7672, 0.5614], ["O", 0.5062, 0.3708, 0.6417], ["O", 0.1599, 0.8291, 0.9221], ["O", 0.2812, 0.3939, 0.8744], ["O", 0.6564, 0.9101, 0.6922], ["La", 0.3768, 0.6238, 0.8839], ["Ca", 0.9312, 0.0664, 0.9458], ["O", 0.1701, 0.0887, 0.6417], ["O", 0.6971, 0.9229, 0.9668], ["Ca", 0.5052, 0.4002, 0.5653], ["O", 0.7573, 0.205, 0.5909], ["Ca", 0.2625, 0.0663, 0.9359], ["O", 0.218, 0.91, 0.5432], ["O", 0.7985, 0.826, 0.9208], ["O", 0.9766, 0.1851, 0.7099], ["O", 0.5471, 0.5887, 0.5434], ["Ca", 0.1462, 0.8048, 0.679], ["Ca", 0.6102, 0.2853, 0.6147], ["La", 0.284, 0.4067, 0.9455], ["O", 0.6309, 0.4329, 0.867], ["O", 0.1044, 0.2583, 0.5436], ["O", 0.8599, 0.3419, 0.7499], ["O", 0.5633, 0.9759, 0.5419], ["Ca", 0.5489, 0.5963, 0.8368], ["O", 0.3545, 0.6382, 0.9657], ["Ca", 0.9283, 0.2962, 0.6178], ["O", 0.7135, 0.2927, 0.9671], ["La", 0.0409, 0.6108, 0.8958], ["La", 0.9414, 0.7516, 0.9428], ["O", 0.9434, 0.4569, 0.8216], ["La", 0.0646, 0.9353, 0.86], ["Ca", 0.1775, 0.4328, 0.5697], ["O", 0.497, 0.848, 0.9141], ["O", 0.032, 0.962, 0.9662], ["O", 0.6107, 0.727, 0.871], ["Ca", 0.8165, 0.9569, 0.7195], ["O", 0.273, 0.0615, 0.8741], ["O", 0.9286, 0.0896, 0.8642], ["Ca", 0.7091, 0.6205, 0.8934], ["O", 0.1708, 0.5076, 0.9163], ["O", 0.033, 0.8403, 0.5944], ["Ca", 0.8829, 0.4631, 0.7816], ["O", 0.9615, 0.6736, 0.7693], ["La", 0.6199, 0.9649, 0.6114], ["Ca", 0.6103, 0.0592, 0.9435], ["La", 0.1289, 0.1234, 0.7337], ["O", 0.0384, 0.5866, 0.9663], ["O", 0.5091, 0.0749, 0.6348], ["O", 0.0696, 0.8146, 0.8258], ["O", 0.8193, 0.4003, 0.6385], ["O", 0.1656, 0.7523, 0.6399], ["O", 0.2257, 0.9942, 0.7385], ["Ca", 0.2859, 0.2765, 0.6142], ["O", 0.5021, 0.5123, 0.9665], ["La", 0.066, 0.2761, 0.892], ["O", 0.3678, 0.4928, 0.5974]]}, "structure_after_r2scan": {"lattice_angstrom": [[9.567, 5.524, 0.0], [-9.567, 5.524, 0.0], [0.0, 0.0, 55.0]], "sites_fractional": [["Ga", 0.997, 0.4938, 0.5121], ["Ga", 0.1771, 0.8494, 0.5107], ["Ga", 0.9915, 0.9909, 0.5119], ["Ga", 0.1576, 0.3157, 0.5121], ["Ga", 0.3188, 0.6529, 0.5119], ["Ga", 0.3376, 0.1739, 0.5102], ["Ga", 0.5063, 0.5126, 0.5119], ["Ga", 0.6661, 0.8283, 0.5048], ["Ga", 0.5107, 0.9911, 0.5108], ["Ga", 0.6596, 0.3303, 0.5116], ["Ga", 0.8481, 0.6626, 0.5121], ["Ga", 0.8349, 0.171, 0.5029], ["N", 0.1619, 0.669, 0.4998], ["N", 0.3493, 0.0081, 0.4989], ["N", 0.1608, 0.1544, 0.4985], ["N", 0.327, 0.4907, 0.5002], ["N", 0.4931, 0.8176, 0.4982], ["N", 0.5024, 0.3434, 0.4986], ["N", 0.6802, 0.669, 0.4985], ["N", 0.8308, 0.9999, 0.4979], ["N", 0.6654, 0.1657, 0.4981], ["N", 0.831, 0.4908, 0.4989], ["N", 0.0036, 0.8337, 0.4987], ["N", 0.004, 0.3344, 0.4976], ["Ga", 0.1655, 0.6673, 0.464], ["Ga", 0.3351, 0.0015, 0.4635], ["Ga", 0.1661, 0.1652, 0.4634], ["Ga", 0.3325, 0.4984, 0.4642], ["Ga", 0.497, 0.8309, 0.4625], ["Ga", 0.5004, 0.3351, 0.4635], ["Ga", 0.6686, 0.6643, 0.4628], ["Ga", 0.8349, 0.9996, 0.4617], ["Ga", 0.6641, 0.1673, 0.4624], ["Ga", 0.8331, 0.4986, 0.4637], ["Ga", 0.0004, 0.833, 0.4635], ["Ga", 0.0036, 0.3368, 0.4623], ["N", 0.0, 0.5, 0.4513], ["N", 0.1667, 0.8333, 0.4513], ["N", 0.0, 0.0, 0.4513], ["N", 0.1667, 0.3333, 0.4513], ["N", 0.3333, 0.6667, 0.4513], ["N", 0.3333, 0.1667, 0.4513], ["N", 0.5, 0.5, 0.4513], ["N", 0.6667, 0.8333, 0.4513], ["N", 0.5, 0.0, 0.4513], ["N", 0.6667, 0.3333, 0.4513], ["N", 0.8333, 0.6667, 0.4513], ["N", 0.8333, 0.1667, 0.4513], ["Ga", 0.0, 0.5, 0.4157], ["Ga", 0.1667, 0.8333, 0.4157], ["Ga", 0.0, 0.0, 0.4157], ["Ga", 0.1667, 0.3333, 0.4157], ["Ga", 0.3333, 0.6667, 0.4157], ["Ga", 0.3333, 0.1667, 0.4157], ["Ga", 0.5, 0.5, 0.4157], ["Ga", 0.6667, 0.8333, 0.4157], ["Ga", 0.5, 0.0, 0.4157], ["Ga", 0.6667, 0.3333, 0.4157], ["Ga", 0.8333, 0.6667, 0.4157], ["Ga", 0.8333, 0.1667, 0.4157], ["N", 0.1667, 0.6667, 0.4041], ["N", 0.3333, 1.0, 0.4041], ["N", 0.1667, 0.1667, 0.4041], ["N", 0.3333, 0.5, 0.4041], ["N", 0.5, 0.8333, 0.4041], ["N", 0.5, 0.3333, 0.4041], ["N", 0.6667, 0.6667, 0.4041], ["N", 0.8333, 1.0, 0.4041], ["N", 0.6667, 0.1667, 0.4041], ["N", 0.8333, 0.5, 0.4041], ["N", 0.0, 0.8333, 0.4041], ["N", 1.0, 0.3333, 0.4041], ["Ga", 0.1667, 0.6667, 0.3685], ["Ga", 0.3333, 1.0, 0.3685], ["Ga", 0.1667, 0.1667, 0.3685], ["Ga", 0.3333, 0.5, 0.3685], ["Ga", 0.5, 0.8333, 0.3685], ["Ga", 0.5, 0.3333, 0.3685], ["Ga", 0.6667, 0.6667, 0.3685], ["Ga", 0.8333, 1.0, 0.3685], ["Ga", 0.6667, 0.1667, 0.3685], ["Ga", 0.8333, 0.5, 0.3685], ["Ga", 0.0, 0.8333, 0.3685], ["Ga", 1.0, 0.3333, 0.3685], ["N", 0.0, 0.5, 0.3568], ["N", 0.1667, 0.8333, 0.3568], ["N", 0.0, 0.0, 0.3568], ["N", 0.1667, 0.3333, 0.3568], ["N", 0.3333, 0.6667, 0.3568], ["N", 0.3333, 0.1667, 0.3568], ["N", 0.5, 0.5, 0.3568], ["N", 0.6667, 0.8333, 0.3568], ["N", 0.5, 0.0, 0.3568], ["N", 0.6667, 0.3333, 0.3568], ["N", 0.8333, 0.6667, 0.3568], ["N", 0.8333, 0.1667, 0.3568], ["Ga", 0.0, 0.5, 0.3213], ["Ga", 0.1667, 0.8333, 0.3213], ["Ga", 0.0, 0.0, 0.3213], ["Ga", 0.1667, 0.3333, 0.3213], ["Ga", 0.3333, 0.6667, 0.3213], ["Ga", 0.3333, 0.1667, 0.3213], ["Ga", 0.5, 0.5, 0.3213], ["Ga", 0.6667, 0.8333, 0.3213], ["Ga", 0.5, 0.0, 0.3213], ["Ga", 0.6667, 0.3333, 0.3213], ["Ga", 0.8333, 0.6667, 0.3213], ["Ga", 0.8333, 0.1667, 0.3213], ["N", 0.1667, 0.6667, 0.3096], ["N", 0.3333, 1.0, 0.3096], ["N", 0.1667, 0.1667, 0.3096], ["N", 0.3333, 0.5, 0.3096], ["N", 0.5, 0.8333, 0.3096], ["N", 0.5, 0.3333, 0.3096], ["N", 0.6667, 0.6667, 0.3096], ["N", 0.8333, 1.0, 0.3096], ["N", 0.6667, 0.1667, 0.3096], ["N", 0.8333, 0.5, 0.3096], ["N", 0.0, 0.8333, 0.3096], ["N", 1.0, 0.3333, 0.3096], ["H", 0.3333, 1.0, 0.2911], ["H", 0.1667, 0.1667, 0.2911], ["H", 0.3333, 0.5, 0.2911], ["H", 0.5, 0.8333, 0.2911], ["H", 0.6667, 0.6667, 0.2911], ["H", 0.6667, 0.1667, 0.2911], ["H", 0.8333, 0.5, 0.2911], ["H", 0.0, 0.8333, 0.2911], ["H", 1.0, 0.3333, 0.2911], ["Ga", 0.0069, 0.5221, 0.9984], ["Ga", 0.1684, 0.8356, 0.0051], ["Ga", 0.0097, 0.998, 0.9987], ["Ga", 0.1474, 0.3264, 0.9997], ["Ga", 0.3402, 0.6642, 0.9985], ["Ga", 0.3383, 0.1812, 0.997], ["Ga", 0.501, 0.5053, 0.9996], ["Ga", 0.6732, 0.853, 0.9985], ["Ga", 0.4843, 0.9904, 0.998], ["Ga", 0.6766, 0.3287, 0.9992], ["Ga", 0.8193, 0.6583, 0.0003], ["Ga", 0.833, 0.1685, 0.0047], ["N", 0.1781, 0.6735, 0.0122], ["N", 0.3298, 0.0097, 0.0115], ["N", 0.1676, 0.1695, 0.0109], ["N", 0.3248, 0.491, 0.0111], ["N", 0.4996, 0.8347, 0.0113], ["N", 0.5108, 0.3393, 0.0105], ["N", 0.6635, 0.678, 0.0115], ["N", 0.8466, 0.0075, 0.0118], ["N", 0.6584, 0.1551, 0.0115], ["N", 0.8337, 0.5003, 0.0119], ["N", 0.995, 0.8257, 0.0116], ["N", 0.9928, 0.3443, 0.0122], ["Ga", 0.1685, 0.666, 0.0476], ["Ga", 0.3347, 0.0034, 0.0472], ["Ga", 0.1676, 0.1673, 0.0464], ["Ga", 0.3322, 0.4987, 0.0465], ["Ga", 0.4998, 0.8333, 0.0465], ["Ga", 0.5016, 0.3343, 0.0462], ["Ga", 0.6655, 0.6683, 0.0468], ["Ga", 0.8348, 0.9992, 0.0474], ["Ga", 0.664, 0.165, 0.0473], ["Ga", 0.8335, 0.4996, 0.047], ["Ga", 0.9979, 0.8321, 0.0475], ["Ga", 0.0005, 0.3362, 0.0476], ["N", 0.0, 0.5, 0.0589], ["N", 0.1667, 0.8333, 0.0589], ["N", 0.0, 0.0, 0.0589], ["N", 0.1667, 0.3333, 0.0589], ["N", 0.3333, 0.6667, 0.0589], ["N", 0.3333, 0.1667, 0.0589], ["N", 0.5, 0.5, 0.0589], ["N", 0.6667, 0.8333, 0.0589], ["N", 0.5, 0.0, 0.0589], ["N", 0.6667, 0.3333, 0.0589], ["N", 0.8333, 0.6667, 0.0589], ["N", 0.8333, 0.1667, 0.0589], ["Ga", 0.0, 0.5, 0.0944], ["Ga", 0.1667, 0.8333, 0.0944], ["Ga", 0.0, 0.0, 0.0944], ["Ga", 0.1667, 0.3333, 0.0944], ["Ga", 0.3333, 0.6667, 0.0944], ["Ga", 0.3333, 0.1667, 0.0944], ["Ga", 0.5, 0.5, 0.0944], ["Ga", 0.6667, 0.8333, 0.0944], ["Ga", 0.5, 0.0, 0.0944], ["Ga", 0.6667, 0.3333, 0.0944], ["Ga", 0.8333, 0.6667, 0.0944], ["Ga", 0.8333, 0.1667, 0.0944], ["N", 0.1667, 0.6667, 0.1061], ["N", 0.3333, 1.0, 0.1061], ["N", 0.1667, 0.1667, 0.1061], ["N", 0.3333, 0.5, 0.1061], ["N", 0.5, 0.8333, 0.1061], ["N", 0.5, 0.3333, 0.1061], ["N", 0.6667, 0.6667, 0.1061], ["N", 0.8333, 1.0, 0.1061], ["N", 0.6667, 0.1667, 0.1061], ["N", 0.8333, 0.5, 0.1061], ["N", 0.0, 0.8333, 0.1061], ["N", 1.0, 0.3333, 0.1061], ["Ga", 0.1667, 0.6667, 0.1417], ["Ga", 0.3333, 1.0, 0.1417], ["Ga", 0.1667, 0.1667, 0.1417], ["Ga", 0.3333, 0.5, 0.1417], ["Ga", 0.5, 0.8333, 0.1417], ["Ga", 0.5, 0.3333, 0.1417], ["Ga", 0.6667, 0.6667, 0.1417], ["Ga", 0.8333, 1.0, 0.1417], ["Ga", 0.6667, 0.1667, 0.1417], ["Ga", 0.8333, 0.5, 0.1417], ["Ga", 0.0, 0.8333, 0.1417], ["Ga", 1.0, 0.3333, 0.1417], ["N", 0.0, 0.5, 0.1533], ["N", 0.1667, 0.8333, 0.1533], ["N", 0.0, 0.0, 0.1533], ["N", 0.1667, 0.3333, 0.1533], ["N", 0.3333, 0.6667, 0.1533], ["N", 0.3333, 0.1667, 0.1533], ["N", 0.5, 0.5, 0.1533], ["N", 0.6667, 0.8333, 0.1533], ["N", 0.5, 0.0, 0.1533], ["N", 0.6667, 0.3333, 0.1533], ["N", 0.8333, 0.6667, 0.1533], ["N", 0.8333, 0.1667, 0.1533], ["Ga", 0.0, 0.5, 0.1889], ["Ga", 0.1667, 0.8333, 0.1889], ["Ga", 0.0, 0.0, 0.1889], ["Ga", 0.1667, 0.3333, 0.1889], ["Ga", 0.3333, 0.6667, 0.1889], ["Ga", 0.3333, 0.1667, 0.1889], ["Ga", 0.5, 0.5, 0.1889], ["Ga", 0.6667, 0.8333, 0.1889], ["Ga", 0.5, 0.0, 0.1889], ["Ga", 0.6667, 0.3333, 0.1889], ["Ga", 0.8333, 0.6667, 0.1889], ["Ga", 0.8333, 0.1667, 0.1889], ["N", 0.1667, 0.6667, 0.2005], ["N", 0.3333, 1.0, 0.2005], ["N", 0.1667, 0.1667, 0.2005], ["N", 0.3333, 0.5, 0.2005], ["N", 0.5, 0.8333, 0.2005], ["N", 0.5, 0.3333, 0.2005], ["N", 0.6667, 0.6667, 0.2005], ["N", 0.8333, 1.0, 0.2005], ["N", 0.6667, 0.1667, 0.2005], ["N", 0.8333, 0.5, 0.2005], ["N", 0.0, 0.8333, 0.2005], ["N", 1.0, 0.3333, 0.2005], ["H", 0.3333, 1.0, 0.2191], ["H", 0.1667, 0.1667, 0.2191], ["H", 0.3333, 0.5, 0.2191], ["H", 0.5, 0.8333, 0.2191], ["H", 0.6667, 0.6667, 0.2191], ["H", 0.6667, 0.1667, 0.2191], ["H", 0.8333, 0.5, 0.2191], ["H", 0.0, 0.8333, 0.2191], ["H", 1.0, 0.3333, 0.2191], ["O", 0.2891, 0.6409, 0.5451], ["Ca", 0.8089, 0.4101, 0.5677], ["O", 0.83, 0.1763, 0.9217], ["O", 0.8254, 0.5145, 0.9202], ["O", 0.798, 0.0259, 0.64], ["O", 0.5032, 0.1907, 0.9166], ["O", 0.7456, 0.6842, 0.8144], ["O", 0.9981, 0.4632, 0.5449], ["La", 0.9293, 0.6198, 0.6239], ["O", 0.9297, 0.7229, 0.8721], ["O", 0.3613, 0.826, 0.5915], ["O", 0.4987, 0.5177, 0.9161], ["O", 0.932, 0.979, 0.759], ["Ca", 0.5895, 0.7347, 0.9442], ["La", 0.1762, 0.6881, 0.8305], ["Ca", 0.4064, 0.1152, 0.7165], ["O", 0.382, 0.9798, 0.6856], ["Ca", 0.8106, 0.744, 0.5686], ["Ca", 0.0343, 0.7868, 0.7298], ["O", 0.0452, 0.5074, 0.5978], ["O", 0.4201, 0.9582, 0.9666], ["La", 0.7262, 0.9703, 0.8898], ["O", 0.6523, 0.2691, 0.6942], ["O", 0.8924, 0.6462, 0.5439], ["Ca", 0.2647, 0.9412, 0.616], ["Ca", 0.3539, 0.1481, 0.6627], ["Ca", 0.4469, 0.0796, 0.5594], ["O", 0.0709, 0.2946, 0.968], ["O", 0.6277, 0.3021, 0.5443], ["O", 0.1522, 0.2021, 0.9218], ["O", 0.0424, 0.6214, 0.7046], ["Ca", 0.5636, 0.5664, 0.6198], ["Ca", 0.8466, 0.2549, 0.8459], ["La", 0.935, 0.8348, 0.7909], ["O", 0.6502, 0.1086, 0.8706], ["Ca", 0.1462, 0.0771, 0.5624], ["La", 0.6139, 0.0684, 0.6731], ["O", 0.0389, 0.1768, 0.5947], ["Ca", 0.8529, 0.0857, 0.5645], ["O", 0.7169, 0.8752, 0.5845], ["Ca", 0.7144, 0.3083, 0.8932], ["O", 0.9301, 0.9499, 0.5438], ["Ca", 0.284, 0.6398, 0.6175], ["O", 0.362, 0.6773, 0.8256], ["Ca", 0.8064, 0.5659, 0.8414], ["O", 0.2685, 0.1851, 0.698], ["O", 0.9737, 0.9339, 0.7079], ["Ca", 0.9279, 0.3952, 0.9456], ["Ca", 0.4098, 0.9901, 0.887], ["O", 0.3574, 0.2276, 0.9645], ["Ca", 0.0531, 0.099, 0.6794], ["O", 0.2485, 0.7458, 0.8709], ["Ca", 0.6916, 0.8094, 0.6613], ["La", 0.1223, 0.6996, 0.564], ["O", 0.7748, 0.6227, 0.9681], ["Ca", 0.6779, 0.4384, 0.6656], ["La", 0.9043, 0.375, 0.713], ["O", 0.3432, 0.2034, 0.5426], ["O", 0.7611, 0.6562, 0.6464], ["O", 0.6945, 0.503, 0.5924], ["Ca", 0.4154, 0.3157, 0.8845], ["La", 0.5986, 0.4048, 0.9453], ["O", 0.366, 0.1582, 0.5923], ["O", 0.9401, 0.4022, 0.8762], ["Ca", 0.2804, 0.7595, 0.9444], ["Ca", 0.9524, 0.9792, 0.6173], ["O", 0.5116, 0.7374, 0.6343], ["Ca", 0.4964, 0.7569, 0.5616], ["O", 0.4834, 0.353, 0.6408], ["O", 0.1586, 0.8379, 0.9225], ["O", 0.286, 0.4151, 0.8736], ["O", 0.655, 0.9138, 0.6925], ["La", 0.3832, 0.6399, 0.8864], ["Ca", 0.9344, 0.078, 0.9455], ["O", 0.1525, 0.0745, 0.6413], ["O", 0.7018, 0.9309, 0.9674], ["Ca", 0.493, 0.3936, 0.5653], ["O", 0.7357, 0.1905, 0.5909], ["Ca", 0.2628, 0.0779, 0.9339], ["O", 0.2103, 0.9028, 0.5434], ["O", 0.8006, 0.8359, 0.9204], ["O", 0.9671, 0.1956, 0.708], ["O", 0.5434, 0.5851, 0.5435], ["Ca", 0.2082, 0.7622, 0.6788], ["Ca", 0.5916, 0.2699, 0.6144], ["La", 0.2835, 0.4168, 0.9456], ["O", 0.6404, 0.4354, 0.8697], ["O", 0.0944, 0.2495, 0.5428], ["O", 0.8622, 0.3515, 0.7503], ["O", 0.5611, 0.9722, 0.5421], ["Ca", 0.5585, 0.6787, 0.831], ["O", 0.3548, 0.6457, 0.9657], ["Ca", 0.909, 0.2812, 0.6175], ["O", 0.7134, 0.2995, 0.9668], ["La", 0.043, 0.6272, 0.8949], ["La", 0.9422, 0.7619, 0.9429], ["O", 0.9318, 0.4754, 0.8214], ["La", 0.0648, 0.9561, 0.8596], ["Ca", 0.1573, 0.4179, 0.5694], ["O", 0.5012, 0.8597, 0.9146], ["O", 0.0317, 0.97, 0.9662], ["O", 0.6109, 0.7444, 0.87], ["Ca", 0.8084, 0.9735, 0.7227], ["O", 0.2721, 0.0783, 0.8758], ["O", 0.9339, 0.1025, 0.864], ["Ca", 0.7102, 0.6348, 0.8924], ["O", 0.1755, 0.5229, 0.9167], ["O", 0.0181, 0.8227, 0.5955], ["Ca", 0.8884, 0.4799, 0.7808], ["O", 0.9537, 0.6873, 0.7668], ["La", 0.5998, 0.9501, 0.612], ["Ca", 0.6071, 0.0707, 0.943], ["La", 0.1239, 0.1244, 0.7356], ["O", 0.0397, 0.5952, 0.9671], ["O", 0.4914, 0.0617, 0.6353], ["O", 0.0905, 0.856, 0.8241], ["O", 0.7989, 0.3844, 0.6387], ["O", 0.1629, 0.7302, 0.6393], ["O", 0.2261, 0.9994, 0.7408], ["Ca", 0.2702, 0.2627, 0.6147], ["O", 0.5007, 0.5173, 0.9667], ["La", 0.0709, 0.2924, 0.8913], ["O", 0.3516, 0.4779, 0.5965]]}, "definitions": "The barrier for holes is the channel's valence edge less the insulator's, and that for electrons is the insulator's conduction edge less the channel's. By our own rule, the glass's valence edge passes over one filled level for every 20 anions, which in oxides usually puts it 0.2 to 0.7 eV under the highest, and with nitrogen can put it further. Its conduction edge passes over up to as many empty levels that are spread over fewer than ten atoms.", "run_times": ["r²SCAN and HSE06 on the channel's crystal (4 atoms): 11 s on 16 vCPUs (Intel Xeon).", "melt, quench and vibrations of the glass with PET-MAD, 6 runs (101 atoms): 1,682 to 1,901 s each on 4 vCPUs (AMD EPYC).", "r²SCAN relaxation of the glass in the DFT code, 6 runs (101 atoms): 127 to 411 s each on 16 vCPUs (AMD EPYC, Intel Xeon).", "levels of the glass in the DFT code, once with HSE06 and twice with dielectric-dependent PBE0, 6 runs (101 atoms): 355 to 409 s each on 16 vCPUs (AMD EPYC).", "melt and quench of the insulator on the channel with PET-MAD, 10 runs (291 atoms): 1,106 to 3,880 s each on 16 vCPUs (AMD EPYC).", "r²SCAN relaxation of the stack in the DFT code, 10 runs (381 atoms): 609 to 1,574 s each on 16 vCPUs (AMD EPYC, Intel Xeon)."]}